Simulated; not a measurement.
{"formula": "Rb3Tl3CuCl8", "space_group": "C2/m", "property": "Bader charges", "method": {"name": "r²SCAN+U+rVV10 (U = 3 eV on Cu), with Bader's analysis of the density", "program": "our DFT code", "known_error": "In our tests on over 100 crystals, our DFT code's and VASP's mean charges of an element differed by 0.01 e in the median, and by about 0.3 e at most, in perchlorates, where our DFT code's match a calculation with all the electrons."}, "notes": ["Sites are numbered by element in the order of the structure's list, and are given only where an element's atoms differ by 0.05 e or more.", "A Bader charge is not an oxidation state: in a salt it's usually smaller, and in an alloy it also counts how the atoms share the space.", "Our own script averages the atoms' charges, and gives any maximum of the density on a bond between two like atoms of a non-metal or metalloid to those atoms.", "The values leave out spin–orbit coupling.", "The remaining notes are on the crystal's structure and ground state.", "In our tests on five chlorides and bromides, the gap in r²SCAN with a U was up to 1.5 eV too narrow.", "r²SCAN+U+rVV10 can choose the wrong magnetic order, or give one to a crystal that really has none.", "Where Cu is beyond divalent, the gap and the moments can be false: r²SCAN with a U gave both to LaCuO₃, whose films are paramagnetic metals (Wang et al., arXiv:2504.07369, 2025)."], "caution": "The crystal's structure or ground state is in some doubt; see the notes after the results.", "structure": {"cell": {"a": 15.315, "b": 9.006, "c": 8.906, "beta": 124.49}, "sites": [["Rb", "2a", 0, 0, 0], ["Rb", "4f", 0.25, 0.25, 0.5], ["Tl", "2d", 0, 0.5, 0.5], ["Tl", "4e", 0.25, 0.25, 0], ["Cu", "2b", 0, 0.5, 0], ["Cl", "4i", 0.2509, 0, 0.248], ["Cl", "4i", 0.3178, 0, 0.8195], ["Cl", "8j", 0.002, 0.2963, 0.7948]], "relaxed_in": "r²SCAN+U+rVV10 (U = 3 eV on Cu)", "starting_structure": "a calculated one from the Alexandria database"}, "values": {"mean_charges_e": {"Rb": 0.86, "Tl": 0.73, "Cu": 1.08, "Cl": -0.73}, "charges_of_unlike_sites_e": {"Cl1": -0.78, "Cl2": -0.67, "Cl3": -0.74}, "mean_basin_volumes_Å3": {"Rb": 27.7, "Tl": 32.8, "Cu": 11.1, "Cl": 32.6}}, "ground_state": {"method": "r²SCAN+U+rVV10", "program": "our DFT code", "energy_above_hull_meV_per_atom": 84, "magnetic_order": "ferromagnetic", "kind_of_order_is_decided_in_this_method": false}, "notes_on_the_results": {"notes": ["The basins leave out 11% of the cell, where the density is under 0.001 electrons per bohr³.", "The remaining notes are on the crystal's structure and ground state.", "The magnetic order is undecided, since the lowest states are too close to rank with confidence. The spins lie 8.9 Å or more apart and hardly couple, so they would be paramagnetic at all but the lowest temperatures.", "The gap depends on the order: in r²SCAN+U+rVV10 and on the same k-points, another state, with opposed spins and no net moment, has a gap that is 0.07 eV wider."]}, "run_times": {"this_property": ["Our DFT code, r²SCAN+U+rVV10 single point with Bader charges (15 atoms, 72 k-points, spin-polarised): 64 s on 16 vCPUs (Intel Xeon)."]}}